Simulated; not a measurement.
{"formula": "La12ScIn3", "space_group": "P4/mmm", "property": "magnetic ground state among collinear orders", "method": {"name": "r²SCAN", "program": "dft", "known_error": "On metals with no moment on V to Ni or in an f shell in our tests, it told rightly whether a magnet has a net moment or is an antiferromagnet in 4 of 7, gave moments to 7 of 18 that have no magnetic order, and made weak magnets' moments several times too large. Its competing phases and elements may have used any of our builds. Put on one zero, their energies agreed within 0.13 meV per atom in nine of ten, but about one magnetic run in fifty ended in another state."}, "notes": ["The moments are spins alone, and a site's is that within a sphere whose radius is about 0.4 of its atom's shortest bond.", "A label such as La2 counts that element's sites, in the structure's order.", "The polarisation is averaged over about 0.1 eV.", "r²SCAN can give a metal moments that are too large, or that the real one lacks, and can choose the wrong order."], "caution": "Some of these results are doubtful; see the notes after them.", "values": {"magnetic_order": "ferrimagnetic", "kind_of_order_is_decided_in_this_method": true, "net_moment_μB_per_formula_unit": 0.36, "magnetisation_T": 0.008, "site_moments_μB": {"La2": [0.16, 0.1], "La3": [0.17, -0.22], "La5": 0.04}, "spin_polarisation_at_fermi_level_percent": 4, "list_of_orders": [{"order": "spins opposed in all of the La3–La3 pairs at 5.09 Å and half of the La2–La3 pairs at 5.11 Å", "energy_meV_per_magnetic_atom": -26}, {"order": "parallel spins on La2 with La3 opposed (0.2 μB on only 1/3 of the La)", "energy_meV_per_magnetic_atom": 0}, {"order": "no moments", "energy_meV_per_magnetic_atom": 2.0}]}, "structure": {"cell": {"a": 5.099, "c": 20.455}, "sites": [["La", "1a", 0, 0, 0], ["La", "1b", 0, 0, 0.5], ["La", "2g", 0, 0, 0.2513], ["La", "4i", 0, 0.5, 0.1274], ["La", "4i", 0, 0.5, 0.376], ["Sc", "1c", 0.5, 0.5, 0], ["In", "1d", 0.5, 0.5, 0.5], ["In", "2h", 0.5, 0.5, 0.2535]], "relaxed_in": "r²SCAN", "starting_structure": "a calculated one from the Alexandria database"}, "ground_state": {"method": "r²SCAN", "program": "dft", "energy_above_hull_meV_per_atom": 22}, "notes_on_the_results": {"notes": ["By their coarse meshes of k-points, the list's energies can be several meV off.", "Spins are opposed in all of the La3–La3 pairs at 5.10 Å and in all of the La2–La3 pairs at 7.20 Å.", "This is the lowest state found from seven collinear starts. The list's distances and energies, per magnetic atom, are from rougher runs with fewer k-points, on the structure relaxed from parallel spins. The order that ends lowest has all of La3–La3 at 5.09 Å and none of La2–La3 at 5.11 Å opposed. With the two compared states relaxed and with the full k-points, this state lies 24 meV per magnetic atom below the state whose large La spins are parallel. The atoms that count as magnetic here are 21% of the La."]}}